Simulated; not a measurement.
{"formula": "WMo3Se2S6", "space_group": "P-6m2", "property": "phonon spectrum", "method": {"name": "harmonic phonons by finite displacements in r²SCAN+rVV10", "program": "The DFT code for the forces and phonopy 4.13 for the interpolation, with our own scripts for the force constants and sums", "known_error": "In our tests of r²SCAN on insulators without moments, the highest optical frequency at Γ, without any longitudinal shift, was typically 1.3% from the measured one (91 crystals) and the entropy at 298 K 1.2% (62), with nine in ten within about 6 and 4%, but one soft polar mode was 30% too low."}, "notes": ["The force constants are from frozen waves at 8 distinct wavevectors, on a superlattice that is at least 12 Å across.", "The LO–TO splitting is from Born charges and ε∞ found by perturbation theory with r²SCAN.", "The sums over the modes are given whether or not the crystal survives to each temperature, and leave out anharmonicity and thermal expansion.", "An instability between the calculated wavevectors could be missed, as could a weak one to a uniform strain.", "The Debye temperature is that of a Debye spectrum with the same mean frequency, and can lie far from the usual one, which rests on the sound waves.", "The dispersion's lines are in the reciprocal axes of the conventional cell, and run from Γ up to the wave that doubles the primitive cell. A point with * is interpolated, which is least sure for the lowest branches, and can make a real mode imaginary. At ζ = 0 the longitudinal modes have their shift for that direction.", "The values leave out spin–orbit coupling."], "caution": "Some of these results are doubtful; see the notes after them.", "structure": {"cell": {"a": 3.203, "c": 25.239}, "sites": [["W", "1a", 0, 0, 0], ["Mo", "1b", 0, 0, 0.5], ["Mo", "2h", "1/3", "2/3", 0.2459], ["Se", "2h", "1/3", "2/3", 0.4329], ["S", "2g", 0, 0, 0.1846], ["S", "2g", 0, 0, 0.3072], ["S", "2h", "1/3", "2/3", 0.0615]], "relaxed_in": "r²SCAN+rVV10", "starting_structure": "a calculated one from the Alexandria database"}, "values": {"has_imaginary_modes": null, "highest_frequency_cm-1": 467, "optical_frequencies_at_gamma_cm-1": [17, 17, 22, 22, 28, 28, 31, 38, 49, 172, 172, 248, 283, 283, 283, 283, 294, 294, 294, 294, 351, 351, 362, 379, 379, 379, 379, 410, 411, 422, 435, 467, 467], "frequencies_at_zone_boundary_cm-1": {"A": [10, 10, 10, 10, 18, 18, 26, 26, 26, 26, 46, 46, 172, 172, 248, 283, 283, 283, 283, 294, 294, 294, 294, 351, 351, 362, 379, 379, 379, 379, 410, 411, 422, 435, 467, 467], "M": [118, 130, 143, 149, 157, 157, 163, 174, 175, 175, 192, 216, 233, 233, 236, 294, 304, 304, 311, 311, 319, 329, 329, 337, 343, 355, 356, 358, 358, 368, 370, 381, 381, 405, 405, 407], "L": [118, 130, 143, 149, 157, 157, 163, 174, 175, 175, 192, 216, 233, 233, 236, 294, 304, 304, 311, 311, 319, 329, 329, 337, 343, 355, 356, 358, 358, 368, 370, 381, 381, 405, 405, 407]}, "dispersion_cm-1": {"(ζ, 0, 0)": {"ζ = 0": [0, 0, 0, 17, 17, 22, 22, 28, 28, 31, 38, 49, 172, 172, 248, 283, 283, 283, 283, 294, 294, 294, 296, 351, 351, 362, 379, 379, 379, 379, 410, 411, 422, 435, 467, 467], "ζ = 1/4": [78, 82, 91, 96, 97, 97, 113, 113, 140, 143, 177, 177, 183, 210, 229, 294, 294, 297, 307, 308, 322, 322, 333, 337, 344, 354, 358, 358, 371, 371, 391, 409, 410, 414, 419, 420], "ζ = 1/2": [118, 130, 143, 149, 157, 157, 163, 174, 175, 175, 192, 216, 233, 233, 236, 294, 304, 304, 311, 311, 319, 329, 329, 337, 343, 355, 356, 358, 358, 368, 370, 381, 381, 405, 405, 407]}, "(ζ, ζ, 0)": {"ζ = 0": [0, 0, 0, 17, 17, 22, 22, 28, 28, 31, 38, 49, 172, 172, 248, 283, 283, 283, 283, 294, 294, 294, 296, 351, 351, 362, 379, 379, 379, 379, 410, 411, 422, 435, 467, 467], "ζ = 1/3*": [132, 144, 150, 153, 175, 181, 185, 185, 187, 187, 206, 219, 220, 236, 236, 288, 304, 317, 317, 320, 332, 336, 337, 338, 338, 349, 351, 355, 356, 361, 361, 370, 370, 393, 393, 395], "ζ = 1/2": [118, 130, 143, 149, 157, 157, 163, 174, 175, 175, 192, 216, 233, 233, 236, 294, 304, 304, 311, 311, 319, 329, 329, 337, 343, 355, 356, 358, 358, 368, 370, 381, 381, 405, 405, 407]}, "(0, 0, ζ)": {"ζ = 0": [0, 0, 0, 17, 17, 22, 22, 28, 28, 31, 38, 49, 172, 172, 248, 283, 283, 283, 283, 294, 294, 294, 294, 351, 351, 362, 379, 379, 379, 379, 410, 411, 422, 435, 467, 467], "ζ = 1/4*": [5, 5, 9, 15, 15, 24, 24, 26, 28, 28, 42, 48, 172, 172, 248, 283, 283, 283, 283, 294, 294, 294, 294, 351, 351, 362, 379, 379, 379, 379, 410, 411, 422, 435, 467, 467], "ζ = 1/2": [10, 10, 10, 10, 18, 18, 26, 26, 26, 26, 46, 46, 172, 172, 248, 283, 283, 283, 283, 294, 294, 294, 294, 351, 351, 362, 379, 379, 379, 379, 410, 411, 422, 435, 467, 467]}}, "density_of_states": {"bin_width_cm-1": 25, "percent_of_modes": [0, 1, 2, 3, 4, 8, 8, 5, 6, 4, 0, 6, 11, 13, 14, 5, 8, 1, 0]}, "mean_frequency_cm-1": 269, "mean_frequency_by_element_cm-1": {"W": 173, "Mo": 243, "Se": 198, "S": 322}, "debye_temperature_of_the_mean_frequency_K": 517, "widest_gap_cm-1": 35, "branch_groups": [{"branches": 15, "range_cm-1": [0, 248], "kinetic_energy_percent": {"Se": 33, "Mo": 32, "S": 18, "W": 16}}, {"branches": 21, "range_cm-1": [283, 467], "kinetic_energy_percent": {"S": 73, "Mo": 20}}], "zero_point_energy_meV_per_atom": 50.1, "vibrational_free_energy_meV_per_atom": {"50 K": 50, "100 K": 48, "200 K": 37, "298 K": 18, "600 K": -82, "1000 K": -272}, "vibrational_entropy_J_per_K_mol_atoms": {"50 K": 1.4, "100 K": 5.5, "200 K": 15.1, "298 K": 23.1, "600 K": 39.1, "1000 K": 51.5}, "isochoric_heat_capacity_J_per_K_mol_atoms": {"50 K": 3.1, "100 K": 9.5, "200 K": 18.1, "298 K": 21.4, "600 K": 24.0, "1000 K": 24.6}, "isochoric_specific_heat_at_298_K_J_per_g_K": 0.312, "mean_on_site_force_constant_N_per_m": {"W": 429, "Mo": 401, "Se": 204, "S": 210}, "rms_displacement_along_one_axis_at_298_K_Å": null, "rms_displacement_along_one_axis_at_0_K_Å": null, "rms_displacement_by_axis_at_298_K_Å": null}, "ground_state": {"method": "r²SCAN+rVV10", "program": "dft", "energy_above_hull_meV_per_atom": 10, "magnetic_order": "none"}, "notes_on_the_results": {"notes": ["The optical frequencies at Γ are without the shift of the longitudinal modes, which takes none above the highest.", "The zone's boundary is listed only where a wave doubles the cell. The softest mode there has 46% of its kinetic energy on Mo, 40% on Se and 14% on S, and moves the atoms mostly perpendicular to c.", "A mode at Γ or on the zone's boundary is too soft, beside the calculation's noise, to be sure of its frequency or that it's real, so the displacements are unsettled and may be far off, and the sums at 50 to 200 K are less sure than the rest.", "The remaining notes are on the crystal's structure and ground state.", "The crystal's relaxation began in space group P3m1 with 12 atoms in the primitive cell, and ended within 0.03 Å of the higher symmetry of space group P-6m2.", "At its size, the gap in r²SCAN+rVV10 is typically 20 to 40% too narrow, by our tests, and can be under half the real one."]}, "run_times": {"this_property": ["r²SCAN+rVV10 single point (12 atoms, 384 k-points): 36 s on 4 vCPUs (AMD EPYC).", "r²SCAN+rVV10 single point, 87 runs: from 23 s (12 atoms, 384 k-points) to 3.6 min (48 atoms, 96 k-points) on 16 vCPUs, summing to 2.1 h.", "r²SCAN DFPT permittivity and Born charges with their ground state (12 atoms, 200 k-points, further k-points of its own for the field's response): 38 s on 16 vCPUs (AMD EPYC).", "phonopy, phonon spectrum and thermal properties from given force constants (12 atoms): 4 s on 4 vCPUs (Intel Xeon).", "phonopy, phonon density of states from given force constants (12 atoms): 3 s on 4 vCPUs (Intel Xeon).", "phonopy, phonon dispersion from given force constants (12 atoms): 1 s on 4 vCPUs (Intel Xeon).", "Together these used 34 vCPU-hours."]}}